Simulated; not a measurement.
{"formula": "LiAlO2", "space_group": "P4_12_12", "property": "relaxed structure and ground state", "method": {"name": "BLYP", "program": "dft", "in_general": "The crystal is relaxed with density functional theory in a plane-wave PAW code, using BLYP, a GGA functional, with spin. DFT starts from a learned potential's guess (PET-MAD or PET-OMat) where that lies near the starting structure, and from the starting structure too where the guess goes far. A few collinear magnetic orders are tried wherever a moment survives, and the relaxation keeps the starting symmetry unless such an order lowers it. All this is at 0 K, for perfectly ordered crystals, without zero-point energy, spin–orbit coupling, a Hubbard U or long-range dispersion forces."}, "values": {"volume_Å3_per_atom": 10.9, "density_g_per_cm3": 2.51, "formation_energy_eV_per_atom": -2.976, "band_gap_eV": 4.76, "least_direct_gap_eV": 4.76, "magnetic_order": "none"}, "structure": {"cell": {"a": 5.259, "c": 6.306}, "sites": [["Li", "4a", 0.1858, 0.1858, 0], ["Al", "4a", 0.8235, 0.8235, 0], ["O", "8b", 0.1613, 0.7911, 0.9779]], "relaxed_in": "BLYP", "starting_structure": "a measured one from the Crystallography Open Database", "before_relaxation": {"space_group": "P4_12_12", "cell": {"a": 5.159, "c": 6.27}, "sites": [["Li", "4a", 0.1864, 0.1864, 0], ["Al", "4a", 0.8261, 0.8261, 0], ["O", "8b", 0.1631, 0.7903, 0.9774]]}}, "measured": ["Measured at 345 K: a = 5.159 Å and c = 6.270 Å (Wiedemann et al., Chemistry of Materials, 2016; COD 4002659). The relaxed volume is 4.5% larger. In the measured cell, the relaxed fractional coordinates put every atom within 0.02 Å of its measured place."], "notes_on_the_results": {"notes": ["Relaxed LiAlO₂: space group P4_12_12, 16 atoms in the primitive cell, 10.90 Å³ per atom, 2.51 g/cm³", "Neighbours: Li has 4 O (2 at 1.97 and 2 at 2.08 Å) [LiO₄, with angles of 83, 111 and 122°]. Al has 4 O (2 at 1.78 and 2 at 1.79 Å) [AlO₄ tetrahedron, angles 101 to 112°]. O has 2 Al at 1.78 and 1.79 Å (125° apart) and 2 Li at 1.97 and 2.08 Å. The shortest Li–Al distance is 2.69 Å, Li–Li 3.14 Å and Al–Al 3.16 Å.", "Formation energy: −2.976 eV per atom, from bcc Li (space group Im-3m), fcc Al (space group Fm-3m) and O₂ molecules.", "Magnetism: no moments survive from a start with parallel spins.", "Band gap (BLYP): 4.76 eV, direct, at Γ."]}, "run_times": {"this_calculation": ["BLYP single point, 2 runs (16 atoms): 13 s (200 k-points) and 15 s (64 k-points, spin-polarised) on 4 vCPUs (Intel Xeon).", "BLYP relaxation (16 atoms, 64 k-points, 7 steps): 16 s on 4 vCPUs (Intel Xeon).", "BLYP single point with band energies, 2 runs (16 atoms, 54 k-points): 10 s (bands at 3 k-points) and 21 s (bands at 42 k-points) on 4 vCPUs (Intel Xeon).", "Together these used 5.0 vCPU-minutes."]}}